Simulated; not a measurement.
{"formula": "Rb3KTl2H6", "space_group": "P-3m1", "property": "spin–orbit splittings at the band edges", "method": {"name": "r²SCAN with spin–orbit coupling", "program": "dft", "known_error": "In our tests on 11 semiconductors with no atom heavier than tellurium, r²SCAN's split-off energies were typically 5% under the measured ones (in Carrier and Wei, arXiv:cond-mat/0403409), while its gaps are usually too narrow, and its spin splittings have had only one test against measurement (Sakano et al., arXiv:1205.3005)."}, "notes": ["The bands, and so the gap, were made self-consistent with spin–orbit coupling, with no atom moved.", "The crystal has an inversion, which with time reversal keeps every level twofold, so no band's spins are split.", "The remaining notes are on the crystal's structure and ground state.", "The gap in r²SCAN is typically 20 to 30% too narrow, by our tests."], "structure": {"cell": {"a": 6.39, "c": 7.837}, "sites": [["Rb", "1a", 0, 0, 0], ["Rb", "2d", "1/3", "2/3", 0.342], ["K", "1b", 0, 0, 0.5], ["Tl", "2d", "1/3", "2/3", 0.8568], ["H", "6i", 0.1876, 0.8124, 0.7003]], "relaxed_in": "r²SCAN", "starting_structure": "a calculated one from the Alexandria database"}, "values": {"r²SCAN_gap_without_the_coupling_eV": 2.13, "r²SCAN_gap_with_the_coupling_eV": 2.09, "valence_top_at": "Γ", "conduction_bottom_at": "K", "valence_spin_splitting_meV": 0, "valence_spin_splitting_coefficient_α_eV_Å": 0, "conduction_spin_splitting_meV": 0, "conduction_spin_splitting_coefficient_α_eV_Å": 0}, "ground_state": {"method": "r²SCAN", "program": "dft", "energy_above_hull_meV_per_atom": 0, "magnetic_order": "none"}, "notes_on_the_results": {"notes": ["Without the coupling, neither edge is a threefold level that lies clear of the other bands, so no split-off energy is given."]}, "run_times": {"this_property": ["r²SCAN+SOC single point with band energies (12 atoms, 36 k-points, with a search for the band edges over many further k-points): 15 s on 16 vCPUs (Intel Xeon)."]}}